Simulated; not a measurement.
{"subject": "A step of wet etching: the Si–Si bond of SiF–Si at a corner of a ten-atom cage cut from silicon and capped with H, as on a (111) face, attacked in water by ClO⁻, as an oxidant, with 3 further water molecules", "context": "The cluster is a free molecule that stands for one site of silicon, with no lattice to hold it. The etchant is met in alkaline hypochlorite. Clusters and etchants are crossed systematically, so this needn't be a workable etch, and one step's rate isn't a film's etch rate.", "cluster_smiles": "F[Si:1]12[SiH2][SiH]3[SiH2][SiH]([SiH2][SiH]([SiH2]3)[SiH2:2]1)[SiH2]2", "etchant_smiles": "[O-:3][Cl:4]", "numbered_atoms": "1 is the centre, 2 leaves it, and 3 or an atom like it attacks, and parts from 4. Protons on N, O, S and halogens are free to move, so the names are of the starting forms.", "total_charge": -1, "method": {"search": "A learned potential (OrbMol-v2), with a correction for the solvent that we fitted to DFT, searched at random for the complexes, intermediates and saddles, with protons passing directly or by way of the other molecules. It kept only paths on which the named etchant breaks the named bond, though a water may bind the centre too, and which leave the cluster's other bonds whole. So an attack by another of the molecules, on another bond or on a capping group may be faster. Most of that search ran on a quicker network that we taught to copy the potential, which then refined the lowest. All structures are closed shells, so no path by way of radicals, or of the solid's own electrons and holes, was searched.", "structures_and_vibrations": "B3LYP-D4 in PySCF, in a C-PCM continuum of water with SMD's radii (but at least 2 Å for metals), then converged the lowest candidates, followed each saddle downhill to both its ends by relaxations in short steps, and gave the vibrations, by differences of its forces. Its basis is def2-SVP on H to F, and def2-TZVP on heavier atoms without the main groups' f functions, with diffuse functions on N, chalcogens and halogens. Every structure, vibration and energy here is from DFT or beyond. ", "energies": "Final energies are single points by PySCF, in the def2-TZVPD basis with density fitting, in SMD's continuum of water at 25 °C, with SMD18's radii for Br and I and at least 2 Å for each metal. Elements past Kr have def2's scalar-relativistic core potentials, and there is no other relativity, no spin–orbit coupling and no counterpoise correction. The second continuum is C-PCM, with 1.2 times the van der Waals radii (1.32 Å for H, and at least 2.4 Å for metals) and no surface tensions. The values in a vacuum are on the same structures. There most ions with two or more negative charges don't bind their last electrons, which only the basis holds in. CCSD(T) is a composite estimate of its basis limit in a vacuum, with ωB97M-V's solvation energy added: Hartree–Fock in quadruple zeta, MP2's correlation extrapolated from triple and quadruple zeta (both by PySCF), and Psi4's DLPNO-CCSD(T) less its local MP2 in triple zeta, with its normal cut-offs, but for a tight one on pairs and looser ones on triples. The bases are jun-cc-pV(n+d)Z for H, B to F and Al to Cl, cc-pwCVnZ for the d block, and aug-cc-pwCVnZ less its highest diffuse shell for the heavier p block, with core potentials from Cu on. The d block's outer cores and the heavier p block's d shells are correlated, and other cores are frozen. On 14 small reactions of ours, the local approximation was 0.014 eV (0.6% of their mean size) from canonical CCSD(T) on average, and at most 0.04 eV (3%), and bound every complex a little too weakly.", "charges_and_bond_orders": "Charges, Wiberg's bond orders (both in intrinsic atomic orbitals) and frontier levels are ωB97M-V's in SMD. Atoms are numbered by their lines in that point's own structure, and angles are in degrees.", "free_energies": "A free energy adds to each method's energy the zero-point and thermal terms of a rigid rotor and harmonic oscillator, with Grimme's free-rotor entropy for soft modes, at 1 mol/L. Each state is the lowest arrangement that was found for it, with no symmetry number or entropy of conformers, so values are for one bond. Changes of conformer and of hydrogen bonds, the moves of protons away from an intermediate's centre or within the reactants' and products' complexes, and a metal's uptake of water are all taken to be fast.", "barriers_and_rates": "The barrier is the largest rise in free energy along the path, from the separate reactants, their complex, or any intermediate that is reached before that rise's top. B3LYP-D4, with estimated thermal terms, judges which minima off the path are so reached. But where such a minimum seemed deep enough to raise the barrier, and its way in lay within about 30 kJ/mol of that top, ωB97M-V at 25 °C settles it for all methods. Every method's barrier is along the path that is lowest by ωB97M-V, which needn't be its own lowest. Rates are Eyring's, with no tunnelling or recrossing. The continuum is that of pure water at 25 °C at every temperature, which is a rough stand-in for a hot or concentrated bath, and its own entropy is counted in the energy. Bringing molecules together costs a gas's entropy here, so a barrier from the separate reactants probably grows too fast with temperature, by roughly 15 kJ/mol in 100 K, and these rates give no reliable activation energy."}, "known_errors": "These calculations missed their check against measurements, in every method. On 31 measured rates of molecules in water, ωB97M-V's barriers are 13 kJ/mol (17%) off on average, which is over a hundredfold in rate. It orders 49 of 53 clearly different pairs of molecules' rates rightly, but its differences are about as far off as the measured ones are large. Against 19 etch rates of Si, Ge and their compounds, each taken as one site's barrier, it's 27 kJ/mol (30%) off, and orders only 16 of 21 clear pairs rightly, so it doesn't predict selectivities. Its 22 activation energies are 30 kJ/mol (51%) too low on average. No molecule tested an oxidation, fluoride's attack on Si, or any bond of Si or Ge but Si–O, and nothing tested HfO₂, ZrO₂, a low-k film or any III–V compound but AlN. For Si–Si and Si–H bonds, ωB97M-V's barriers are 4 kJ/mol (5%) off on average against five etch rates of silicon, in baths with no oxidant. The products' complex is the lowest oxidised form that was found, which may lie further steps beyond the last saddle. The search sought only the transfer of the oxidant's O, and not of its Cl, which may be much faster. In our own tests, three new searches in place of the one, with an earlier and less thorough way of following them up, moved 102 barriers by 4 kJ/mol (6%) on average, 13 of them by over 10, and by at most 26. Converging and vibrating the structures again in a triple-zeta basis on every atom moved 21 smaller cases' barriers by 1.2 kJ/mol (1.4%) on average, and by at most 4. The forces leave out the grid's response. Adding it, on a finer grid, moved 34 structures' free energies by 0.3 kJ/mol on average (0.4% of a typical barrier), and by at most 3.", "separate_reactants": {"about": "The zero of every level is the cluster alone at 1 mol/L, and the etchant together with its waters at 1 mol/L, each in the continuum.", "cluster": {"centre": "Si2", "centre's_charge": 0.58, "centre's_neighbours": [{"atoms": "Si2–Si10", "group": "SiH₂(Si), which leaves", "length_ang": 2.349, "bond_order": 0.96, "charge": 0.2}, {"atoms": "Si2–F1", "group": "F", "length_ang": 1.654, "bond_order": 0.59, "charge": -0.59, "hydrogen_bonds_accepted": 0, "angle_from_the_leaving_atom": 108}, {"atoms": "Si2–Si3", "group": "SiH₂(Si)", "length_ang": 2.35, "bond_order": 0.96, "charge": 0.2, "angle_from_the_leaving_atom": 110}, {"atoms": "Si2–Si11", "group": "SiH₂(Si)", "length_ang": 2.35, "bond_order": 0.96, "charge": 0.2, "angle_from_the_leaving_atom": 110}], "highest_filled_eV": -9.364, "lowest_empty_eV": -0.008}, "etchant_with_its_waters": {"molecules": "OCl⁻ + 3 H₂O", "highest_filled_eV": -9.177, "imaginary_modes_counted_as_real_per_cm": ["35i"]}}, "mechanism": "oxidation in several steps", "lowest_path_found": [{"point": "the reactants' complex", "molecules": "Si₁₀H₁₅F + OCl⁻ + 3 H₂O", "free_energy_at_25_C_kJ_per_mol": {"ωB97M-V": 33.4, "PBE0-D3(BJ)": 43.5, "r²SCAN-D4": 36.9, "LC-ωPBE-D3(BJ)": 39.1, "ωB97M-V in C-PCM": 33.1}, "energy_without_thermal_terms_by_ωB97M-V_kJ_per_mol": -40.3, "centre": "Si2", "centre's_charge": 0.58, "centre's_neighbours": [{"atoms": "Si2–Si10", "group": "SiH₂(Si), which leaves", "length_ang": 2.353, "bond_order": 0.96, "charge": 0.2}, {"atoms": "Si2–F1", "group": "F", "length_ang": 1.658, "bond_order": 0.59, "charge": -0.59, "hydrogen_bonds_accepted": 0, "angle_from_the_leaving_atom": 109}, {"atoms": "Si2–Si3", "group": "SiH₂(Si)", "length_ang": 2.344, "bond_order": 0.96, "charge": 0.22, "angle_from_the_leaving_atom": 107}, {"atoms": "Si2–Si11", "group": "SiH₂(Si)", "length_ang": 2.345, "bond_order": 0.96, "charge": 0.21, "angle_from_the_leaving_atom": 108}]}, {"point": "saddle 1", "what": "Between the two ends of its descents, Si2–O12 forms.", "unstable_mode_per_cm": "20i", "that_mode_mostly_changes": ["Si2–O12"], "free_energy_at_25_C_kJ_per_mol": {"ωB97M-V": 40.9, "PBE0-D3(BJ)": 45.7, "r²SCAN-D4": 42.7, "LC-ωPBE-D3(BJ)": 44.9, "ωB97M-V in C-PCM": 41.0}, "energy_without_thermal_terms_by_ωB97M-V_kJ_per_mol": -26.6, "centre": "Si2", "centre's_charge": 0.59, "centre's_neighbours": [{"atoms": "Si2–Si10", "group": "SiH₂(Si), which leaves", "length_ang": 2.348, "bond_order": 0.96, "charge": 0.21}, {"atoms": "Si2–F1", "group": "F", "length_ang": 1.653, "bond_order": 0.59, "charge": -0.59, "hydrogen_bonds_accepted": 0, "angle_from_the_leaving_atom": 109}, {"atoms": "Si2–Si3", "group": "SiH₂(Si)", "length_ang": 2.36, "bond_order": 0.95, "charge": 0.19, "angle_from_the_leaving_atom": 105}, {"atoms": "Si2–Si11", "group": "SiH₂(Si)", "length_ang": 2.349, "bond_order": 0.96, "charge": 0.21, "angle_from_the_leaving_atom": 120}, {"atoms": "Si2–O12", "group": "O(Cl)", "length_ang": 3.386, "bond_order": 0, "charge": -0.78, "hydrogen_bonds_accepted": 2, "angle_from_the_leaving_atom": 75}]}, {"point": "intermediate 1", "what": "an adduct", "molecules": "Si₁₀H₁₅OClF⁻ + 3 H₂O", "free_energy_at_25_C_kJ_per_mol": {"ωB97M-V": 23.6, "PBE0-D3(BJ)": 27.7, "r²SCAN-D4": 12.7, "LC-ωPBE-D3(BJ)": 41.6, "ωB97M-V in C-PCM": 22.5}, "energy_without_thermal_terms_by_ωB97M-V_kJ_per_mol": -48.9, "centre": "Si2", "centre's_charge": 0.79, "centre's_neighbours": [{"atoms": "Si2–Si10", "group": "SiH₂(Si), which leaves", "length_ang": 2.385, "bond_order": 0.86, "charge": 0.16}, {"atoms": "Si2–F1", "group": "F", "length_ang": 1.679, "bond_order": 0.54, "charge": -0.61, "hydrogen_bonds_accepted": 0, "angle_from_the_leaving_atom": 123}, {"atoms": "Si2–Si3", "group": "SiH₂(Si)", "length_ang": 2.358, "bond_order": 0.92, "charge": 0.16, "angle_from_the_leaving_atom": 120}, {"atoms": "Si2–Si11", "group": "SiH₂(Si)", "length_ang": 2.47, "bond_order": 0.77, "charge": 0.07, "angle_from_the_leaving_atom": 93}, {"atoms": "Si2–O12", "group": "O(Cl)", "length_ang": 1.859, "bond_order": 0.43, "charge": -0.69, "hydrogen_bonds_accepted": 2, "angle_from_the_leaving_atom": 82}]}, {"point": "saddle 2", "what": "Between the two ends of its descents, Si10–O12 forms, Si2–Si10 breaks and O12–Cl13 breaks.", "unstable_mode_per_cm": "146i", "that_mode_mostly_changes": ["O12–Cl13", "Si10–O12", "Si2–O12"], "free_energy_at_25_C_kJ_per_mol": {"ωB97M-V": 29.6, "PBE0-D3(BJ)": 28.8, "r²SCAN-D4": 7.2, "LC-ωPBE-D3(BJ)": 52.4, "ωB97M-V in C-PCM": 29.0}, "energy_without_thermal_terms_by_ωB97M-V_kJ_per_mol": -40.4, "centre": "Si2", "centre's_charge": 0.82, "centre's_neighbours": [{"atoms": "Si2–Si10", "group": "SiH₂(Si), which leaves", "length_ang": 2.409, "bond_order": 0.81, "charge": 0.16}, {"atoms": "Si2–F1", "group": "F", "length_ang": 1.679, "bond_order": 0.54, "charge": -0.61, "hydrogen_bonds_accepted": 0, "angle_from_the_leaving_atom": 125}, {"atoms": "Si2–Si3", "group": "SiH₂(Si)", "length_ang": 2.358, "bond_order": 0.92, "charge": 0.15, "angle_from_the_leaving_atom": 121}, {"atoms": "Si2–Si11", "group": "SiH₂(Si)", "length_ang": 2.468, "bond_order": 0.77, "charge": 0.07, "angle_from_the_leaving_atom": 92}, {"atoms": "Si2–O12", "group": "O(Cl)", "length_ang": 1.814, "bond_order": 0.47, "charge": -0.68, "hydrogen_bonds_accepted": 2, "angle_from_the_leaving_atom": 79}], "other_changing_bonds": [{"atoms": "Si10–O12", "length_ang": 2.727, "bond_order": 0.08}, {"atoms": "O12–Cl13", "length_ang": 1.827, "bond_order": 0.87}]}, {"point": "the products' complex", "molecules": "Si₁₀H₁₅OF + Cl⁻ + 3 H₂O", "free_energy_at_25_C_kJ_per_mol": {"ωB97M-V": -448.2, "PBE0-D3(BJ)": -422.0, "r²SCAN-D4": -435.7, "LC-ωPBE-D3(BJ)": -435.0, "ωB97M-V in C-PCM": -458.5}, "energy_without_thermal_terms_by_ωB97M-V_kJ_per_mol": -521.0, "centre": "Si2", "centre's_charge": 1.13, "centre's_neighbours": [{"atoms": "Si2–Si10", "group": "SiH₂(O)(Si), which leaves", "length_ang": 3.226, "bond_order": 0, "charge": 0.88}, {"atoms": "Si2–F1", "group": "F", "length_ang": 1.644, "bond_order": 0.6, "charge": -0.57, "hydrogen_bonds_accepted": 1}, {"atoms": "Si2–Si3", "group": "SiH₂(Si)", "length_ang": 2.35, "bond_order": 0.93, "charge": 0.16}, {"atoms": "Si2–Si11", "group": "SiH₂(Si)", "length_ang": 2.352, "bond_order": 0.93, "charge": 0.17}, {"atoms": "Si2–O12", "group": "O(Si)", "length_ang": 1.628, "bond_order": 0.76, "charge": -1.0, "hydrogen_bonds_accepted": 0}]}], "barrier": {"at_25_C_kJ_per_mol": {"ωB97M-V": 40.9, "PBE0-D3(BJ)": 45.7, "r²SCAN-D4": 42.7, "LC-ωPBE-D3(BJ)": 52.4, "ωB97M-V in C-PCM": 41.0}, "range_over_the_methods_kJ_per_mol": 11.5, "that_range_as_percent_of_ωB97M-V's_barrier": 28, "by_ωB97M-V_it_runs": "from the separate reactants to saddle 1", "its_parts_by_ωB97M-V_kJ_per_mol": {"energy_in_a_vacuum": -75.3, "the_continuum": 48.7, "zero_point_energy": 8.5, "thermal_enthalpy": -1.9, "minus_T_times_entropy": 60.9}, "the_same_rise_by_the_structures'_B3LYP-D4_kJ_per_mol": 48.2}, "rates": [{"celsius": 25, "barrier_by_ωB97M-V_kJ_per_mol": 40.9, "log10_of_the_rate_per_second_with_1_mol_per_L_of_etchant": {"ωB97M-V": 5.6, "PBE0-D3(BJ)": 4.8, "r²SCAN-D4": 5.3, "LC-ωPBE-D3(BJ)": 3.6, "ωB97M-V in C-PCM": 5.6}, "log10_of_the_dilute_rate_constant_from_the_separate_reactants_by_ωB97M-V_L_per_mol_s": 5.6}, {"celsius": 80, "barrier_by_ωB97M-V_kJ_per_mol": 52.0, "log10_of_the_rate_per_second_with_1_mol_per_L_of_etchant": {"ωB97M-V": 5.2, "PBE0-D3(BJ)": 4.5, "r²SCAN-D4": 4.9, "LC-ωPBE-D3(BJ)": 3.5, "ωB97M-V in C-PCM": 5.2}}], "another_path": {"mechanism": "oxidation in one step", "points": ["the reactants' complex", {"point": "held point 1", "what": "No lower saddle was found for this part, in which Si2–O12 forms, Si10–O12 forms, Si2–Si10 breaks and O12–Cl13 breaks. In its place this is the structure relaxed with Si10–O12 held apart, from which DFT falls to the bonded side when it's let go.", "force_left_on_that_bond_eV_per_ang": 0.03, "free_energy_at_25_C_kJ_per_mol": {"ωB97M-V": 44.5, "PBE0-D3(BJ)": 49.3, "r²SCAN-D4": 45.0, "LC-ωPBE-D3(BJ)": 50.0, "ωB97M-V in C-PCM": 50.3}, "energy_without_thermal_terms_by_ωB97M-V_kJ_per_mol": -17.0, "centre": "Si2", "centre's_charge": 0.58, "centre's_neighbours": [{"atoms": "Si2–Si10", "group": "SiH₂(Si), which leaves", "length_ang": 2.347, "bond_order": 0.96, "charge": 0.21}, {"atoms": "Si2–F1", "group": "F", "length_ang": 1.659, "bond_order": 0.58, "charge": -0.57, "hydrogen_bonds_accepted": 1, "angle_from_the_leaving_atom": 113}, {"atoms": "Si2–Si3", "group": "SiH₂(Si)", "length_ang": 2.346, "bond_order": 0.97, "charge": 0.23, "angle_from_the_leaving_atom": 115}, {"atoms": "Si2–Si11", "group": "SiH₂(Si)", "length_ang": 2.365, "bond_order": 0.94, "charge": 0.18, "angle_from_the_leaving_atom": 107}], "other_changing_bonds": [{"atoms": "Si10–O12", "length_ang": 3.369, "bond_order": 0}]}, "the products' complex"], "barrier_at_25_C_kJ_per_mol": {"ωB97M-V": 44.5, "PBE0-D3(BJ)": 49.3, "r²SCAN-D4": 45.0, "LC-ωPBE-D3(BJ)": 50.0, "ωB97M-V in C-PCM": 50.3}}, "net_reaction": {"about": "That bond's reaction with the neutral reagent, between separate molecules in the continuum with no explicit water, each at 1 mol/L but for water, which is pure. The path's own products may differ from these, as by taking up water. Against eight measured equilibria, ωB97M-V's net reactions are 28 kJ/mol (109%) too favourable for the four in which HF replaces a borate's OH, and 6 (47%) off on average for the rest.", "smiles": "F[Si]12[SiH2][SiH]3[SiH2][SiH]([SiH2][SiH]([SiH2]3)[SiH2]1)[SiH2]2 + OCl >> Cl + F[Si]12O[SiH2][SiH]3[SiH2][SiH]([SiH2][SiH]([SiH2]3)[SiH2]1)[SiH2]2", "free_energy_at_25_C_kJ_per_mol": {"ωB97M-V": -414.7, "PBE0-D3(BJ)": -390.0, "r²SCAN-D4": -407.2, "LC-ωPBE-D3(BJ)": -407.6, "CCSD(T)": -415.3, "ωB97M-V in C-PCM": -419.8}, "energy_without_thermal_terms_by_ωB97M-V_kJ_per_mol": -419.1}, "other_saddles_or_held_points": {"about": "These are the structures' own B3LYP-D4 energies, with no thermal terms, above the reactants' complex. None is on the paths above.", "list": [{"between": ["the products' complex", "an intermediate with the bond whole"], "is_a_saddle": true, "energy_kJ_per_mol": 10.0, "changing_bonds_ang": ["Si–Si 2.40", "Si–O 2.70", "O–Cl 1.87"]}, {"between": ["the reactants' complex", "an intermediate with the bond whole"], "is_a_saddle": true, "energy_kJ_per_mol": 12.7, "changing_bonds_ang": ["Si–O 2.41"]}]}, "starts_in_the_search": 9549, "doubts": ["Some of these results are doubtful; see the notes after them."], "series": ["A bond at a corner of a ten-atom cage cut from silicon and capped with H, as on a (111) face, in which what changes is the centre's groups", "Si–Si bonds of a centre with F in cages cut from silicon, in which what changes is the site", "SiF–Si at a corner of a ten-atom cage cut from silicon and capped with H, as on a (111) face with each etchant"], "structures_ang": {"the separate cluster": ["F 1.876 -2.134 2.765", "Si 1.092 -1.247 1.609", "Si -1.159 -1.917 1.536", "Si -2.263 -0.641 -0.101", "Si -1.252 -1.003 -2.188", "Si 1.004 -0.361 -2.099", "Si 1.149 1.914 -1.541", "Si 0.135 2.288 0.543", "Si -2.117 1.635 0.453", "Si 1.247 1.026 2.183", "Si 2.115 -1.638 -0.469", "H -1.791 -1.705 2.868", "H -1.241 -3.365 1.202", "H -3.694 -1.060 -0.152", "H -1.957 -0.202 -3.227", "H -1.356 -2.441 -2.560", "H 1.651 -0.600 -3.421", "H 0.465 2.729 -2.583", "H 2.577 2.332 -1.489", "H 0.230 3.733 0.900", "H -2.766 1.877 1.772", "H -2.832 2.444 -0.571", "H 0.624 1.248 3.517", "H 2.680 1.425 2.260", "H 2.031 -3.086 -0.804", "H 3.552 -1.252 -0.402"], "the reactants' complex": ["F -1.726 2.834 -1.456", "Si -0.486 1.799 -1.079", "Si 0.179 2.190 1.134", "Si 1.803 0.605 1.719", "Si 1.286 -1.634 1.270", "Si 0.549 -1.864 -0.941", "Si 2.399 -1.366 -2.302", "Si 3.108 0.836 -1.897", "Si 3.667 1.099 0.370", "Si 1.354 2.296 -2.458", "Si -1.172 -0.393 -1.552", "O -1.516 -0.349 1.696", "Cl -1.440 -0.267 3.392", "O -5.017 -1.516 1.056", "O -2.493 -2.741 1.194", "O -3.733 0.988 1.210", "H 0.888 3.507 1.100", "H -0.947 2.344 2.082", "H 2.201 0.784 3.145", "H 0.420 -2.292 2.274", "H 2.597 -2.355 1.315", "H 0.119 -3.267 -1.210", "H 3.514 -2.309 -2.008", "H 2.047 -1.513 -3.742", "H 4.289 1.152 -2.753", "H 4.802 0.190 0.695", "H 4.128 2.497 0.599", "H 1.776 3.711 -2.258", "H 0.991 2.122 -3.893", "H -1.353 -0.490 -3.030", "H -2.474 -0.722 -0.925", "H -4.674 -0.594 1.083", "H -4.197 -2.055 1.115", "H -2.306 -3.300 1.962", "H -2.066 -1.849 1.401", "H -2.848 0.523 1.354", "H -3.669 1.398 0.336"], "saddle 1": ["F -0.185 -2.361 1.519", "Si -0.319 -1.363 0.209", "Si -1.250 -2.613 -1.563", "Si -1.453 -1.231 -3.458", "Si -2.830 0.610 -2.982", "Si -1.934 1.803 -1.169", "Si 0.190 2.582 -1.790", "Si 1.599 0.776 -2.298", "Si 0.652 -0.407 -4.092", "Si 1.824 -0.768 -0.544", "Si -1.906 0.313 0.645", "O 1.005 0.532 2.683", "Cl 1.089 1.887 1.675", "O 1.716 -0.593 6.061", "O -0.419 0.798 4.837", "O 3.247 -0.287 3.704", "H -2.594 -3.134 -1.186", "H -0.383 -3.778 -1.893", "H -2.041 -2.025 -4.576", "H -2.917 1.480 -4.188", "H -4.207 0.148 -2.648", "H -2.824 2.957 -0.848", "H 0.030 3.395 -3.030", "H 0.781 3.470 -0.753", "H 2.947 1.279 -2.692", "H 1.548 -1.531 -4.481", "H 0.491 0.483 -5.276", "H 2.749 -0.314 0.519", "H 2.400 -2.011 -1.137", "H -1.752 0.990 1.953", "H -3.230 -0.378 0.652", "H 0.909 -0.141 5.727", "H 2.326 -0.560 5.290", "H 0.077 0.747 3.956", "H -1.235 0.296 4.696", "H 2.419 0.055 3.232", "H 3.481 -1.106 3.242"], "intermediate 1": ["F -0.273 -2.103 -2.546", "Si -0.212 -0.923 -1.352", "Si -0.414 1.312 -2.074", "Si 0.733 2.805 -0.664", "Si 3.045 2.606 -0.991", "Si 3.661 0.404 -0.481", "Si 3.320 0.120 1.817", "Si 1.011 0.244 2.192", "Si 0.217 2.362 1.580", "Si -0.107 -1.432 0.975", "Si 2.237 -1.067 -1.639", "O -2.032 -1.180 -1.074", "Cl -3.146 -1.094 -2.446", "O -4.679 -1.857 1.737", "O -3.034 -3.521 0.124", "O -3.505 0.471 0.633", "H 0.182 1.450 -3.437", "H -1.819 1.799 -2.172", "H 0.298 4.195 -0.994", "H 3.367 2.926 -2.411", "H 3.778 3.583 -0.136", "H 5.103 0.193 -0.814", "H 3.820 -1.210 2.267", "H 4.033 1.161 2.611", "H 0.718 0.017 3.639", "H 0.818 3.403 2.460", "H -1.262 2.413 1.777", "H 0.679 -2.695 1.100", "H -1.395 -1.669 1.683", "H 2.727 -2.447 -1.317", "H 2.569 -0.879 -3.089", "H -4.317 -0.997 1.431", "H -4.170 -2.513 1.214", "H -2.637 -2.751 -0.341", "H -3.493 -4.024 -0.565", "H -2.922 0.947 1.244", "H -2.899 -0.049 0.059"], "saddle 2": ["F -0.684 -2.109 -2.515", "Si -0.438 -0.944 -1.333", "Si -0.807 1.268 -2.064", "Si 0.503 2.824 -0.884", "Si 2.743 2.646 -1.552", "Si 3.480 0.474 -1.069", "Si 3.503 0.284 1.263", "Si 1.272 0.360 1.971", "Si 0.339 2.440 1.423", "Si 0.077 -1.407 0.974", "Si 1.944 -1.066 -1.966", "O -2.096 -1.257 -0.666", "Cl -3.542 -1.232 -1.782", "O -2.985 -3.653 0.551", "O -3.330 0.382 1.249", "O -4.371 -1.991 2.396", "H -0.428 1.379 -3.504", "H -2.225 1.714 -1.958", "H -0.002 4.198 -1.182", "H 2.840 2.920 -3.014", "H 3.578 3.661 -0.850", "H 4.858 0.279 -1.612", "H 4.111 -1.009 1.689", "H 4.292 1.382 1.890", "H 1.193 0.171 3.451", "H 1.050 3.514 2.173", "H -1.091 2.476 1.846", "H 0.961 -2.610 0.956", "H -1.039 -1.730 1.905", "H 2.500 -2.428 -1.685", "H 2.050 -0.908 -3.453", "H -2.563 -2.880 0.116", "H -2.256 -4.131 0.975", "H -2.675 0.857 1.784", "H -2.805 -0.114 0.584", "H -4.037 -1.124 2.079", "H -3.918 -2.637 1.813"], "the products' complex": ["F 0.888 -2.378 -1.952", "Si 0.978 -1.254 -0.755", "Si 0.157 -2.214 1.226", "Si 0.387 -0.644 2.956", "Si 2.650 -0.049 3.145", "Si 3.380 1.006 1.179", "Si 2.120 2.960 0.851", "Si -0.189 2.543 0.742", "Si -0.913 1.278 2.586", "Si -0.733 1.435 -1.253", "Si 3.196 -0.483 -0.628", "O -0.011 -0.054 -1.233", "Cl -2.110 -0.041 -4.768", "O -3.471 -1.682 -0.920", "O -1.862 -2.552 -2.964", "O -4.602 0.098 -2.808", "H -1.266 -2.606 1.042", "H 0.958 -3.427 1.548", "H -0.065 -1.276 4.230", "H 3.469 -1.266 3.403", "H 2.827 0.880 4.295", "H 4.815 1.388 1.327", "H 2.397 3.879 1.991", "H 2.558 3.640 -0.400", "H -0.908 3.851 0.754", "H -0.835 2.123 3.811", "H -2.337 0.889 2.389", "H -0.241 2.187 -2.433", "H -2.197 1.249 -1.363", "H 4.095 -1.647 -0.401", "H 3.572 0.178 -1.908", "H -2.819 -2.022 -1.582", "H -2.941 -1.201 -0.268", "H -1.893 -1.765 -3.565", "H -0.924 -2.650 -2.736", "H -3.856 0.108 -3.449", "H -4.272 -0.481 -2.086"], "held point 1": ["F -1.699 -1.729 -1.504", "Si -0.552 -0.707 -0.877", "Si -0.829 1.508 -1.599", "Si 1.031 2.742 -0.855", "Si 3.001 1.943 -1.846", "Si 3.310 -0.300 -1.241", "Si 3.533 -0.443 1.089", "Si 1.565 0.336 2.100", "Si 1.210 2.571 1.479", "Si -0.269 -0.981 1.436", "Si 1.419 -1.523 -1.898", "O -3.320 -0.052 0.351", "Cl -4.442 0.255 -0.889", "O -3.993 -2.354 1.483", "O -2.441 -4.123 -0.164", "O -3.114 2.088 1.843", "H -0.845 1.515 -3.089", "H -2.067 2.161 -1.113", "H 0.826 4.171 -1.231", "H 2.905 2.063 -3.328", "H 4.161 2.760 -1.393", "H 4.524 -0.852 -1.909", "H 3.783 -1.855 1.491", "H 4.692 0.376 1.542", "H 1.696 0.248 3.584", "H 2.339 3.413 1.963", "H -0.042 3.075 2.111", "H 0.039 -2.414 1.703", "H -1.454 -0.598 2.240", "H 1.600 -2.956 -1.531", "H 1.273 -1.454 -3.380", "H -3.502 -3.024 0.966", "H -3.748 -1.483 1.050", "H -2.186 -3.405 -0.769", "H -2.975 -4.724 -0.704", "H -3.181 1.276 1.246", "H -2.250 2.476 1.643"]}, "notes_on_the_results": {"doubts": ["For saddle 1: the surface is so flat that the vibrations don't confirm it as a saddle."]}, "run_times": ["search by a learned potential (OrbMol-v2) plus a model of solvation (37 atoms): 958 s on 32 vCPUs (Intel Xeon).", "convergence of saddles, with the descents to their ends, by B3LYP-D4 in C-PCM water, in PySCF, 5 runs (37 atoms): 1,645 to 2,991 s each on 32 vCPUs (AMD EPYC).", "relaxation of the lowest candidates by B3LYP-D4 in C-PCM water, in PySCF, 3 runs (37 atoms): 1,523 to 3,834 s each on 32 vCPUs (AMD EPYC, Intel Xeon).", "vibrations by B3LYP-D4 in C-PCM water, in PySCF, 14 runs (26 to 37 atoms): 807 to 2,743 s each on 32 vCPUs (AMD EPYC, Intel Xeon).", "def2-TZVPD single points in PySCF, in four functionals in SMD water, and in ωB97M-V also in C-PCM and a vacuum, 8 runs (37 atoms): 868 to 1,554 s each on 16 vCPUs (AMD EPYC, Intel Xeon).", "search by a learned potential (OrbMol-v2) plus a model of solvation, 3 runs (11 to 27 atoms): 38 to 341 s each on 16 vCPUs (AMD EPYC).", "relaxation of the lowest candidates by B3LYP-D4 in C-PCM water, in PySCF, 2 runs (26 to 27 atoms): 113 to 123 s each on 16 vCPUs (AMD EPYC).", "relaxation of the lowest candidates by B3LYP-D4 in C-PCM water, in PySCF, 3 runs (2 to 11 atoms): 16 to 142 s each on 4 vCPUs (AMD EPYC, Intel Xeon).", "vibrations by B3LYP-D4 in C-PCM water, in PySCF, 3 runs (2 to 11 atoms): 7 to 135 s each on 4 vCPUs (AMD EPYC).", "search by a learned potential (OrbMol-v2) plus a model of solvation, 2 runs (2 to 3 atoms): 9 to 51 s each on 4 vCPUs (AMD EPYC).", "def2-TZVPD single points in PySCF, in four functionals in SMD water, and in ωB97M-V also in C-PCM and a vacuum, 2 runs (26 to 27 atoms): 482 to 487 s each on 8 vCPUs (AMD EPYC, Intel Xeon).", "def2-TZVPD single points in PySCF, in four functionals in SMD water, and in ωB97M-V also in C-PCM and a vacuum, 3 runs (2 to 11 atoms): 9 to 129 s each on 4 vCPUs (AMD EPYC)."]}